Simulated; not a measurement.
{"formula": "ZnSb2O6", "space_group": "P4_2/mnm", "property": "relaxed structure and ground state", "method": {"name": "B3LYP", "program": "dft", "in_general": "The crystal is relaxed with density functional theory in a plane-wave PAW code, using B3LYP, a hybrid functional that was fitted to molecules, with a fifth of exact exchange, with spin. DFT starts from a learned potential's guess (PET-MAD or PET-OMat) where that lies near the starting structure, and from the starting structure too where the guess goes far. A few collinear magnetic orders are tried wherever a moment survives, and the relaxation keeps the starting symmetry unless such an order lowers it. All this is at 0 K, for perfectly ordered crystals, without zero-point energy, spin–orbit coupling, a Hubbard U or long-range dispersion forces. Here r²SCAN relaxes each crystal first and searches its magnetic orders. B3LYP then relaxes it again on a coarser k-mesh, and its energy is corrected to the usual mesh by the change that r²SCAN shows between the two. In HSE06, where we tested it, that leaves an error of about 2 meV per atom in an insulator, and up to 20 in a metal. Where both functionals give a crystal no moments and a gap of over 0.15 eV, and r²SCAN shows that the coarser mesh displaces its structure, that is corrected in the same way."}, "values": {"volume_Å3_per_atom": 11.61, "density_g_per_cm3": 6.44, "band_gap_eV": 2.74, "least_direct_gap_eV": 2.74, "magnetic_order": "none"}, "structure": {"cell": {"a": 4.726, "c": 9.355}, "sites": [["Zn", "2a", 0, 0, 0], ["Sb", "4e", 0, 0, 0.332], ["O", "4f", 0.3131, 0.3131, 0], ["O", "8j", 0.3003, 0.3003, 0.3256]], "relaxed_in": "B3LYP", "starting_structure": "a measured one from the Crystallography Open Database", "before_relaxation": {"space_group": "P4_2/mnm", "cell": {"a": 4.664, "c": 9.263}, "sites": [["Zn", "2a", 0, 0, 0], ["Sb", "4e", 0, 0, 0.3322], ["O", "4f", 0.315, 0.315, 0], ["O", "8j", 0.304, 0.304, 0.325]]}}, "measured": ["Measured at an unlisted temperature: a = 4.664 Å and c = 9.263 Å (Ercit et al., The Canadian Mineralogist, 2002; COD 9004697). The relaxed volume is 3.7% larger. In the measured cell, the relaxed fractional coordinates put every atom within 0.03 Å of its measured place."], "notes_on_the_results": {"notes": ["Relaxed ZnSb₂O₆: space group P4_2/mnm, 18 atoms in the primitive cell, 11.61 Å³ per atom, 6.44 g/cm³", "Neighbours: Zn has 6 O (2 at 2.09 and 4 at 2.11 Å) [ZnO₆ octahedron, angles 79 to 101°]. Sb has 6 O (2 at 1.99 and 4 at 2.01 Å) [SbO₆ octahedron, angles 77 to 99°]. O1 has 2 Sb at 2.01 Å and 1 Zn at 2.09 Å. O2 has 2 Sb at 1.99 and 2.01 Å and 1 Zn at 2.11 Å. The shortest Zn–Sb distance is 3.11 Å and Sb–Sb 3.14 Å.", "Elemental Sb couldn't be calculated in B3LYP, so there is no formation energy.", "Magnetism: no moments.", "r²SCAN had relaxed the crystal to 11.32 Å³ per atom.", "Band gap (B3LYP): 2.74 eV, direct, at Γ. On this structure r²SCAN's gap is 1.42 eV, and direct."]}, "run_times": {"this_calculation": ["r²SCAN single point, 4 runs (18 atoms): from 5 s (32 k-points) to 18 s (192 k-points) on 4 vCPUs, summing to 55 s.", "r²SCAN relaxation (18 atoms, 75 k-points, 6 steps): 8 s on 4 vCPUs (AMD EPYC).", "B3LYP relaxation (18 atoms, 32 k-points, 5 steps): 34 s on 16 vCPUs (AMD EPYC).", "r²SCAN single point with band energies (18 atoms, 75 k-points, bands at 58 k-points): 10 s on 16 vCPUs (AMD EPYC).", "r²SCAN single point with band energies (18 atoms, 75 k-points, bands at 8 k-points): 7 s on 4 vCPUs (AMD EPYC).", "B3LYP single point with band energies (18 atoms, 64 k-points, bands at 1 k-point): 31 s on 16 vCPUs (Intel Xeon).", "Together these used 25 vCPU-minutes."]}}